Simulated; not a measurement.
{"formula": "Na2B4O7", "space_group": "P-1", "property": "relaxed structure and ground state", "method": {"name": "revPBE+D3", "program": "dft", "in_general": "The crystal is relaxed with density functional theory in a plane-wave PAW code, using revPBE+D3, with spin. That is revPBE, a GGA functional, with the D3(BJ) correction for dispersion forces. DFT starts from a learned potential's guess (PET-MAD or PET-OMat) where that lies near the starting structure, and from the starting structure too where the guess goes far. A few collinear magnetic orders are tried wherever a moment survives, and the relaxation keeps the starting symmetry unless such an order lowers it. All this is at 0 K, for perfectly ordered crystals, without zero-point energy, spin–orbit coupling or a Hubbard U."}, "structure": {"cell": {"a": 6.571, "b": 8.585, "c": 10.545, "alpha": 93.37, "beta": 94.93, "gamma": 90.69}, "sites": [["Na", "2i", 0.0252, 0.0346, 0.2685], ["Na", "2i", 0.0691, 0.5729, 0.6464], ["Na", "2i", 0.322, 0.1619, 0.4816], ["Na", "2i", 0.3871, 0.3729, 0.8848], ["B", "2i", 0.1062, 0.3232, 0.077], ["B", "2i", 0.1572, 0.7361, 0.0937], ["B", "2i", 0.1763, 0.7771, 0.4772], ["B", "2i", 0.2525, 0.743, 0.8716], ["B", "2i", 0.3491, 0.5512, 0.3711], ["B", "2i", 0.3856, 0.8105, 0.3023], ["B", "2i", 0.4276, 0.3199, 0.2277], ["B", "2i", 0.4512, 0.9523, 0.7852], ["O", "2i", 0.0298, 0.82, 0.5485], ["O", "2i", 0.0294, 0.7093, 0.837], ["O", "2i", 0.0472, 0.3078, 0.9452], ["O", "2i", 0.1912, 0.7947, 0.2171], ["O", "2i", 0.1998, 0.6095, 0.448], ["O", "2i", 0.2862, 0.9089, 0.8473], ["O", "2i", 0.3048, 0.7218, 0.0105], ["O", "2i", 0.303, 0.3691, 0.1112], ["O", "2i", 0.3193, 0.8755, 0.4266], ["O", "2i", 0.3536, 0.3938, 0.3475], ["O", "2i", 0.3617, 0.6383, 0.7888], ["O", "2i", 0.3953, 0.1491, 0.2431], ["O", "2i", 0.4505, 0.1021, 0.745], ["O", "2i", 0.4752, 0.6532, 0.3188]], "relaxed_in": "revPBE+D3", "starting_structure": "a measured one from the Crystallography Open Database", "before_relaxation": {"space_group": "P-1", "cell": {"a": 6.549, "b": 8.626, "c": 10.491, "alpha": 93.25, "beta": 94.87, "gamma": 90.84}, "sites": [["Na", "2i", 0.0229, 0.0362, 0.2725], ["Na", "2i", 0.0608, 0.5781, 0.6437], ["Na", "2i", 0.3247, 0.1606, 0.4823], ["Na", "2i", 0.3898, 0.367, 0.8875], ["B", "2i", 0.1079, 0.3192, 0.0778], ["B", "2i", 0.1555, 0.7444, 0.0909], ["B", "2i", 0.1715, 0.7778, 0.4741], ["B", "2i", 0.2507, 0.7399, 0.8685], ["B", "2i", 0.3445, 0.556, 0.3666], ["B", "2i", 0.3817, 0.8155, 0.2994], ["B", "2i", 0.4291, 0.3227, 0.2288], ["B", "2i", 0.4489, 0.9466, 0.7797], ["O", "2i", 0.0253, 0.8189, 0.5449], ["O", "2i", 0.0281, 0.7053, 0.8351], ["O", "2i", 0.049, 0.2966, 0.9473], ["O", "2i", 0.1913, 0.8067, 0.2124], ["O", "2i", 0.1965, 0.6127, 0.4443], ["O", "2i", 0.284, 0.9026, 0.8408], ["O", "2i", 0.3016, 0.7226, 0.008], ["O", "2i", 0.3049, 0.3636, 0.1101], ["O", "2i", 0.3144, 0.8756, 0.4243], ["O", "2i", 0.3513, 0.4007, 0.345], ["O", "2i", 0.3607, 0.6348, 0.7879], ["O", "2i", 0.4005, 0.1544, 0.2497], ["O", "2i", 0.4516, 0.096, 0.7425], ["O", "2i", 0.4653, 0.6584, 0.3116]]}}, "values": {"volume_Å3_per_atom": 11.38, "density_g_per_cm3": 2.26, "formation_energy_eV_per_atom": -2.295, "band_gap_eV": 4.92, "least_direct_gap_eV": 4.97, "magnetic_order": "none"}, "measured": ["Measured at 298 K: a = 6.549 Å, b = 8.626 Å, c = 10.491 Å, α = 93.25°, β = 94.87° and γ = 90.84° (Nishiyasu and Kyono, Journal of Mineralogical and Petrological Sciences, 2023; COD 1570775). The relaxed volume is 0.4% larger. In the measured cell, the relaxed fractional coordinates put every atom within 0.12 Å of its measured place."], "notes_on_the_results": {"notes": ["Relaxed Na₂B₄O₇: space group P-1, 52 atoms in the primitive cell, 11.38 Å³ per atom, 2.26 g/cm³", "Neighbours: Na1 has 6 O at 2.29 to 2.86 Å [1 more O at 3.31 Å]. Na2 has 6 O (5 at 2.30 to 2.45 and 1 at 2.80 Å). Na3 and Na4 have 7 O at 2.31 to 2.99 Å [more O from 3.27 Å]. B1, B2, B3, B5 and B8 have 3 O at 1.31 to 1.47 Å. B4, B6 and B7 have 4 O at 1.44 to 1.50 Å. O1 has 1 B at 1.31 Å and 3 Na (1 at 2.29, 1 at 2.31 and 1 at 2.42 Å). O2, O5 and O11 have 2 B at 1.36 to 1.50 Å (117 to 124° apart) and 2 Na at 2.30 to 2.55 Å. O3, O4, O6 and O7 have 2 B at 1.36 to 1.50 Å (118 to 130° apart) and 1 Na at 2.36 to 2.44 Å. O8 and O14 have 2 B at 1.36 to 1.50 Å (114 to 125° apart) and 2 Na (1 at 2.40 to 2.50 and 1 at 2.79 to 2.99 Å). O9 has 2 B at 1.41 and 1.50 Å (113° apart) and 3 Na (1 at 2.49, 1 at 2.50 and 1 at 2.86 Å). O10, O12 and O13 have 2 B at 1.36 to 1.50 Å (119 to 129° apart) and 2 Na at 2.53 to 2.91 Å. The shortest Na–B distance is 2.70 Å and Na–Na 2.99 Å.", "Formation energy: −2.295 eV per atom, from bcc Na (space group Im-3m), α-rhombohedral B (space group R-3m) and O₂ molecules.", "Magnetism: no moments survive from a start with parallel spins.", "Band gap (revPBE+D3): 4.92 eV, indirect, from the zone-boundary point k = (0, 0.5, −0.5) to Γ. The least direct gap is 4.97 eV, at Γ. Here k is in the reciprocal axes of the conventional cell."]}, "run_times": {"this_calculation": ["The learned potential PET-MAD, first guess at the structure, which DFT may not use (52 atoms): 20 s on 4 vCPUs (Intel Xeon).", "revPBE+D3 single point, 2 runs (52 atoms): 9 s (18 k-points, spin-polarised) and 13 s (72 k-points) on 16 vCPUs (AMD EPYC).", "revPBE+D3 relaxation (52 atoms, 18 k-points, 9 steps): 12 s on 16 vCPUs (AMD EPYC).", "revPBE+D3 single point with band energies, 2 runs (52 atoms, 18 k-points): 10 s (bands at 37 k-points) and 66 s (bands at 72 k-points) on 16 vCPUs (AMD EPYC).", "s-dftd3, D3 dispersion energies at several volumes (52 atoms): 2 s on 4 vCPUs (AMD EPYC).", "Together these used 31 vCPU-minutes."]}}